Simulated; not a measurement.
{"material": "amorphous Hf₇₃Ti₂₇ oxide", "family": "amorphous high-κ oxides", "design": {"base": "Hf", "second": "Ti", "second_percent": 27, "third": null, "third_percent": 0, "fourth": null, "fourth_percent": 0, "nitrogen": 0}, "nominal_atomic_percent": {"Hf": 24.33, "O": 66.67, "Ti": 9.0}, "method": "One cell of this glass, which learned potentials quenched from the melt and DFT then relaxed. One cell's values scatter about the glass's. Springs kept the hot anions from pairing. So fast a quench leaves more disorder than a real glass has, and the composition may really crystallise or unmix. VASP then calculated the cells in r²SCAN+rVV10 at one k-point, without spin. A cell counts as relaxed if no force is over 0.15 eV/Å. A learned potential proposes how the ions follow a strain or a field, and directions in which it slides are pinned. That can leave one cell's modulus a fifth too high. The moduli are Voigt's averages, an upper bound. Neighbours are counted within 1.32 times the cation's usual distance to its three nearest anions, and their means are over the cations. The mean bond length averages each kind of bond's median. The formation energy is from the elements' crystals and molecules, whose runs had their own cutoff and k-meshes, with no correction. The electrons' responses are plain r²SCAN's. The spectrum is of independent electrons on a finer mesh, with the empty bands raised by HSE06's shift. Tauc's line is fitted where α is 30,000 to 200,000 per cm, and no gap is given where it ends well below the cells' lowest transitions. The index is at 633 nm, from ε∞ in a finite field, with that spectrum's dispersion.", "check_against_measurements": {"summary": "Against measurements on dense films and bulk glasses of oxides and oxynitrides, this method's mean error, and its root-mean-square error in a change, were: density 1% low and 5% (45 cases); Young's modulus 18% low and 21% (29 cases); index 1% high and 3% (34 cases); dielectric constant κ 3% low and 37% (76 cases); Tauc gap 13% low and 23% (31 cases, and 1 with no value). Over amorphous materials of all sorts, they were 1% high and 2% for 50 bond lengths, and 1% high and 13% for 53 coordination numbers. No formation energy or thermal conductivity was compared.", "properties": {"density": {"bar": "met", "least_change_taken_as_resolved": "12%"}, "Young's modulus": {"bar": "missed, with an error in a change of 21% (23% among films), against a bar of 11% and 64% for predicting no change", "least_change_taken_as_resolved": "26%"}, "refractive index": {"bar": "missed, with an error in a change of 4.1% among films, against a bar of 3.5% and 19% for predicting no change", "least_change_taken_as_resolved": "7%"}, "dielectric constant κ": {"bar": "missed, with an error in a change of 37% (45% among films), against a bar of 15% and 90% for predicting no change", "least_change_taken_as_resolved": "57%"}, "Tauc gap": {"bar": "missed, with an error in a change of 23%, against a bar of 9% and 39% for predicting no change", "least_change_taken_as_resolved": "26%"}, "mean bond length": {"bar": "missed, with an error in a change of 2.7% among films, against a bar of 2% and 22% for predicting no change", "least_change_taken_as_resolved": "4%"}, "mean coordination number": {"bar": "missed, with an error in a change of 13% (15% among films), against a bar of 10% and 69% for predicting no change", "least_change_taken_as_resolved": "17%"}}}, "atoms_in_the_cell": {"Hf": 24, "O": 66, "Ti": 9}, "density_g_per_cm3": 8.316, "youngs_modulus_gpa": 147.524, "mean_coordination": 6.485, "mean_bond_length_angstrom": 2.078, "formation_energy_ev_per_atom": -3.631, "bulk_modulus_gpa": 145.672, "shear_modulus_gpa": 55.409, "failures": [], "structure_from_the_learned_potential": {"cubic_cell_side_angstrom": 10.513, "positions_angstrom": {"Hf": [[0.601, 1.595, 7.129], [0.969, 3.671, 9.632], [5.234, 1.507, 1.796], [3.756, 6.054, 8.159], [1.893, 8.542, 6.493], [7.59, 0.182, 9.572], [4.424, 8.746, 10.234], [1.616, 6.663, 0.075], [8.878, 8.71, 7.316], [1.887, 9.758, 1.459], [7.392, 6.124, 6.092], [6.393, 3.306, 9.691], [8.982, 4.892, 0.885], [9.722, 7.328, 3.822], [4.465, 5.195, 1.14], [3.432, 1.325, 9.465], [9.177, 8.577, 0.955], [5.225, 2.982, 6.542], [8.989, 1.777, 1.896], [3.494, 0.739, 4.633], [6.74, 6.705, 9.557], [5.3, 9.5, 6.91], [4.587, 6.628, 4.677], [0.354, 10.378, 4.132]], "O": [[5.913, 4.925, 5.174], [3.86, 0.071, 0.737], [2.933, 8.129, 1.159], [10.029, 3.161, 8.317], [6.708, 4.25, 7.549], [8.814, 4.682, 6.082], [8.994, 0.166, 0.646], [7.913, 7.017, 0.655], [3.252, 1.945, 2.665], [6.006, 2.831, 3.219], [7.041, 0.594, 2.252], [6.455, 9.126, 10.286], [8.779, 3.602, 3.349], [10.502, 5.49, 10.117], [1.663, 0.17, 10.126], [9.583, 10.213, 5.94], [7.722, 6.224, 3.898], [2.272, 10.049, 3.402], [7.79, 4.917, 9.739], [10.47, 9.05, 2.578], [2.019, 2.316, 8.342], [7.805, 7.023, 7.883], [0.707, 8.448, 4.917], [5.167, 5.223, 9.564], [7.935, 8.493, 2.702], [5.183, 7.641, 8.509], [4.894, 0.101, 3.333], [2.542, 5.365, 1.278], [2.799, 7.623, 9.221], [7.115, 2.304, 5.938], [3.789, 4.558, 6.758], [0.574, 8.495, 0.186], [7.892, 2.915, 0.729], [1.026, 3.713, 6.151], [9.85, 0.458, 8.417], [4.275, 10.103, 8.62], [3.138, 7.014, 6.491], [1.513, 1.027, 5.334], [4.857, 0.914, 6.275], [5.5, 8.034, 3.336], [0.059, 5.711, 4.506], [3.613, 9.373, 5.668], [8.958, 8.908, 9.42], [5.186, 5.632, 2.968], [9.922, 6.561, 1.942], [7.625, 2.055, 8.591], [5.817, 7.544, 6.024], [2.262, 5.163, 9.144], [7.214, 9.955, 7.643], [0.585, 1.12, 2.27], [5.984, 1.263, 10.358], [2.916, 5.622, 4.318], [1.649, 10.261, 7.607], [2.365, 2.666, 0.29], [7.066, 5.057, 1.779], [9.499, 2.255, 5.988], [0.3, 8.184, 7.789], [4.98, 3.32, 0.783], [3.756, 2.767, 5.048], [6.872, 10.038, 5.105], [10.426, 3.296, 0.999], [1.224, 3.519, 3.656], [9.031, 0.856, 3.779], [4.758, 2.583, 8.483], [8.728, 7.632, 5.63], [5.359, 7.042, 0.753]], "Ti": [[8.208, 0.872, 5.4], [6.899, 4.278, 3.516], [6.502, 9.709, 3.378], [2.565, 4.149, 5.248], [10.173, 4.029, 4.789], [1.68, 2.638, 2.103], [6.734, 6.922, 2.327], [0.484, 9.706, 9.055], [8.376, 3.238, 7.299]]}}, "structure_relaxed_by_dft": {"cubic_cell_side_angstrom": 10.484, "positions_angstrom": {"Hf": [[0.608, 1.587, 7.122], [0.982, 3.665, 9.605], [5.227, 1.487, 1.774], [3.762, 6.042, 8.138], [1.885, 8.514, 6.493], [7.576, 0.192, 9.539], [4.407, 8.723, 10.219], [1.605, 6.652, 0.078], [8.868, 8.677, 7.295], [1.883, 9.75, 1.463], [7.365, 6.098, 6.073], [6.373, 3.313, 9.647], [8.95, 4.875, 0.89], [9.71, 7.319, 3.814], [4.471, 5.172, 1.135], [3.468, 1.341, 9.442], [9.143, 8.554, 0.96], [5.217, 2.988, 6.495], [8.976, 1.774, 1.881], [3.488, 0.737, 4.628], [6.736, 6.718, 9.533], [5.284, 9.46, 6.904], [4.538, 6.623, 4.672], [0.357, 10.363, 4.125]], "O": [[5.883, 4.892, 5.155], [3.85, 0.069, 0.739], [2.914, 8.106, 1.16], [10.01, 3.147, 8.298], [6.69, 4.258, 7.523], [8.795, 4.662, 6.056], [8.98, 0.162, 0.635], [7.886, 6.985, 0.681], [3.241, 1.922, 2.659], [5.965, 2.803, 3.214], [7.027, 0.574, 2.217], [6.453, 9.086, 10.253], [8.754, 3.605, 3.298], [10.47, 5.471, 10.1], [1.653, 0.193, 10.103], [9.563, 10.193, 5.922], [7.685, 6.189, 3.872], [2.27, 10.019, 3.407], [7.772, 4.916, 9.713], [10.438, 9.029, 2.578], [2.032, 2.31, 8.324], [7.79, 7.0, 7.85], [0.71, 8.431, 4.917], [5.162, 5.224, 9.541], [7.922, 8.463, 2.712], [5.175, 7.644, 8.477], [4.89, 0.094, 3.327], [2.542, 5.339, 1.264], [2.802, 7.614, 9.193], [7.106, 2.328, 5.889], [3.784, 4.556, 6.734], [0.571, 8.483, 0.192], [7.852, 2.883, 0.707], [1.009, 3.689, 6.146], [9.797, 0.442, 8.399], [4.254, 10.081, 8.599], [3.129, 6.986, 6.467], [1.516, 1.031, 5.331], [4.855, 0.918, 6.257], [5.484, 8.011, 3.345], [0.064, 5.69, 4.494], [3.602, 9.343, 5.663], [8.923, 8.859, 9.396], [5.161, 5.623, 2.969], [9.897, 6.542, 1.933], [7.592, 2.05, 8.539], [5.788, 7.5, 6.016], [2.251, 5.168, 9.107], [7.199, 9.912, 7.625], [0.586, 1.112, 2.262], [5.938, 1.246, 10.294], [2.879, 5.603, 4.3], [1.636, 10.236, 7.599], [2.371, 2.664, 0.29], [6.994, 5.022, 1.753], [9.475, 2.235, 5.981], [0.306, 8.148, 7.783], [4.956, 3.288, 0.762], [3.748, 2.771, 5.016], [6.852, 10.0, 5.102], [10.386, 3.271, 0.98], [1.204, 3.487, 3.652], [8.999, 0.868, 3.769], [4.749, 2.603, 8.438], [8.699, 7.606, 5.6], [5.336, 7.031, 0.755]], "Ti": [[8.172, 0.873, 5.39], [6.858, 4.256, 3.503], [6.492, 9.679, 3.37], [2.551, 4.139, 5.253], [10.145, 4.01, 4.764], [1.687, 2.632, 2.09], [6.71, 6.894, 2.33], [0.479, 9.684, 9.052], [8.369, 3.24, 7.277]]}}, "run_times": ["melt and quench on the learned potential PET-MAD-S 1.6 (with VASP's single points, to correct its pressure), 6 runs (99 to 102 atoms): 3,686 to 6,830 s each on 4 vCPUs (AMD EPYC, Intel Xeon).", "r²SCAN+rVV10 relaxation in VASP, 6 runs (99 to 102 atoms): 587 to 1,866 s each on 16 vCPUs (AMD EPYC, Intel Xeon).", "r²SCAN response to a field in VASP, 4 runs (99 to 102 atoms): 897 to 2,045 s each on 16 vCPUs (AMD EPYC, Intel Xeon).", "r²SCAN+rVV10 force constants in VASP, 4 runs (99 to 102 atoms): 609 to 1,756 s each on 16 vCPUs (AMD EPYC, Intel Xeon).", "r²SCAN+rVV10 elastic constants in VASP, 6 runs (99 to 102 atoms): 1,024 to 3,568 s each on 16 vCPUs (AMD EPYC, Intel Xeon).", "HSE06 levels in VASP, 4 runs (99 to 102 atoms): 161 to 461 s each on 16 vCPUs (AMD EPYC, Intel Xeon).", "r²SCAN optical spectrum in VASP, 4 runs (99 to 102 atoms): 556 to 1,023 s each on 16 vCPUs (AMD EPYC, Intel Xeon)."]}